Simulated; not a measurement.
{"material": "amorphous Al₆₇Ge₃₃ oxide", "family": "silicate glasses and oxynitrides", "design": {"base": "Al", "second": "Ge", "second_percent": 33, "third": null, "third_percent": 0, "fourth": null, "fourth_percent": 0, "nitrogen": 0}, "nominal_atomic_percent": {"Al": 25.14, "Ge": 12.38, "O": 62.48}, "method": "The learned potential PET-MAD-S 1.6 cooled 6 melts of about 100 atoms (starting temperature 3100 to 3600 K) at 69 to 230 K/ps, with its pressure corrected to DFT's, to 45% of their starting temperature, and then to 300 K in a few ps. r²SCAN+rVV10 then relaxed each glass's atoms and volume at 0 K. Springs kept the hot anions from pairing. So fast a quench leaves more disorder than a real glass has, and the composition may really crystallise or unmix. VASP then calculated the cells in r²SCAN+rVV10 at one k-point, without spin. A cell counts as relaxed if no force is over 0.15 eV/Å. A learned potential proposes how the ions follow a strain or a field, and directions in which it slides are pinned. That can leave one cell's modulus a fifth too high. The moduli are Voigt's averages, an upper bound. Neighbours are counted within 1.32 times the cation's usual distance to its three nearest anions, and their means are over the cations. The mean bond length averages each kind of bond's median. The formation energy is from the elements' crystals and molecules, whose runs had their own cutoff and k-meshes, with no correction. The electrons' responses are plain r²SCAN's. The spectrum is of independent electrons on a finer mesh, with the empty bands raised by HSE06's shift. Tauc's line is fitted where α is 30,000 to 200,000 per cm, and no gap is given where it ends well below the cells' lowest transitions. The index is at 633 nm, from ε∞ in a finite field, with that spectrum's dispersion.", "check_against_measurements": {"summary": "Against measurements on dense films and bulk glasses of oxides and oxynitrides, this method's mean error, and its root-mean-square error in a change, were: density 1% low and 5% (45 cases); Young's modulus 18% low and 21% (29 cases); index 1% high and 3% (34 cases); dielectric constant κ 3% low and 37% (76 cases); Tauc gap 13% low and 23% (31 cases, and 1 with no value). Over amorphous materials of all sorts, they were 1% high and 2% for 50 bond lengths, and 1% high and 13% for 53 coordination numbers. No formation energy or thermal conductivity was compared.", "properties": {"density": {"bar": "met", "least_change_taken_as_resolved": "12%"}, "Young's modulus": {"bar": "missed, with an error in a change of 21% (23% among films), against a bar of 11% and 64% for predicting no change", "least_change_taken_as_resolved": "26%"}, "refractive index": {"bar": "missed, with an error in a change of 4.1% among films, against a bar of 3.5% and 19% for predicting no change", "least_change_taken_as_resolved": "7%"}, "dielectric constant κ": {"bar": "missed, with an error in a change of 37% (45% among films), against a bar of 15% and 90% for predicting no change", "least_change_taken_as_resolved": "45%"}, "Tauc gap": {"bar": "missed, with an error in a change of 23%, against a bar of 9% and 39% for predicting no change", "least_change_taken_as_resolved": "26%"}, "mean bond length": {"bar": "missed, with an error in a change of 2.7% among films, against a bar of 2% and 22% for predicting no change", "least_change_taken_as_resolved": "4%"}, "mean coordination number": {"bar": "missed, with an error in a change of 13% (15% among films), against a bar of 10% and 69% for predicting no change", "least_change_taken_as_resolved": "17%"}}}, "density_g_per_cm3": {"mean": 3.844, "standard_error": 0.046, "cells": 6}, "youngs_modulus_gpa": {"mean": 131.474, "standard_error": 6.622, "cells": 6}, "refractive_index": {"mean": 1.733, "standard_error": 0.007, "cells": 4}, "static_dielectric_constant": {"mean": 9.135, "standard_error": 0.299, "cells": 4}, "tauc_gap_ev": {"mean": 4.695, "standard_error": 0.089, "cells": 4}, "mean_coordination": {"mean": 4.679, "standard_error": 0.045, "cells": 6}, "mean_bond_length_angstrom": {"mean": 1.814, "standard_error": 0.003, "cells": 6}, "formation_energy_ev_per_atom": {"mean": -2.66, "standard_error": 0.006, "cells": 6}, "reuss_lower_bound_on_youngs_modulus_gpa": 121.382, "neighbours": {"Al": {"O": {"number": 4.753, "median_distance_angstrom": 1.823}}, "Ge": {"O": {"number": 4.527, "median_distance_angstrom": 1.796}}, "O": {"Al": {"number": 1.912, "median_distance_angstrom": 1.823}, "Ge": {"number": 0.898, "median_distance_angstrom": 1.796}}}, "spectrum": {"note": "Near and below the gap it includes the defect states that so fast a quench leaves.", "photon_energy_ev": [3.7, 4.2, 4.7, 5.2, 5.7, 6.2, 6.7, 7.2, 7.7], "epsilon_2": [0.0, 0.0, 0.012, 0.075, 0.226, 0.407, 0.705, 0.911, 1.095]}, "notes_on_the_results": {"remarks": ["1 of the 6 melts showed Bragg peaks at first, and ended amorphous only when cooled again, faster.", "HSE06's highest filled and lowest empty levels at Γ, which may be a defect's, lie 4.66, 4.74, 4.80, 4.70 eV apart in the cells. It puts the six levels on each side of the gap 1.31 eV further apart, on average, than r²SCAN does.", "Tauc's line is fitted to the cells' mean r²SCAN spectrum of independent electrons, raised by that much, where α is 30,000 to 200,000 cm⁻¹. α first reaches 10,000 cm⁻¹ at 5.20 eV and 100,000 cm⁻¹ at 6.55 eV.", "The cells' own indices are 1.736, 1.715, 1.750, 1.730, and those cells' mean density is 3.809 g/cm³."]}, "run_times": ["melt and quench on the learned potential PET-MAD-S 1.6 (with VASP's single points, to correct its pressure), 6 runs (96 to 104 atoms): 3,376 to 6,080 s each on 4 vCPUs (Intel Xeon).", "r²SCAN+rVV10 relaxation in VASP, 6 runs (96 to 104 atoms): 503 to 1,239 s each on 16 vCPUs (AMD EPYC).", "r²SCAN response to a field in VASP, 4 runs (96 to 104 atoms): 902 to 1,931 s each on 16 vCPUs (AMD EPYC, Intel Xeon).", "r²SCAN+rVV10 force constants in VASP, 4 runs (96 to 104 atoms): 709 to 1,228 s each on 16 vCPUs (AMD EPYC, Intel Xeon).", "r²SCAN+rVV10 elastic constants in VASP, 6 runs (96 to 104 atoms): 1,190 to 2,202 s each on 16 vCPUs (AMD EPYC, Intel Xeon).", "HSE06 levels in VASP, 4 runs (96 to 104 atoms): 183 to 347 s each on 16 vCPUs (AMD EPYC).", "r²SCAN optical spectrum in VASP, 4 runs (96 to 104 atoms): 500 to 898 s each on 16 vCPUs (AMD EPYC, Intel Xeon)."]}